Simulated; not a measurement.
{"film": "TiSi", "face": "TiSi(210)", "precursor": "Ti(C6H6)2", "co_reactants": ["SiH2Cl2"], "abbreviations": {"C6H6": "benzene, C6H6"}, "about": "A calculated cycle of thermal atomic layer deposition (ALD), in growth on one face of the film itself, so it says nothing of nucleation on another material. Its values are calculated, and use a measurement only where they say so. The precursor and the process may never have been tried, and volatility wasn't calculated. * marks an adsorbed species, (g) a gas and (s) a solid. Formulas show which atoms are joined, and no multiple bonds.", "caveat": "In rev-vdW-DF2's tests of this slab with Cl, CO and an adatom, a finer k-mesh than the energies' moved an energy of adsorption by up to 0.005 eV (0.3%), a wider cell (where the site was the same) by 0.006 eV (0.4%), and more held layers by 0.03 eV (1.6%), where the percentages are of those energies' mean size.", "series": ["Thermal ALD on TiSi(210) with SiH2Cl2, in which the metal's precursor changes", "Thermal ALD on TiSi(210) from Ti(C6H6)2, in which the co-reactant changes", "Thermal ALD from Ti(C6H6)2 and SiH2Cl2, in which the film or its face changes"], "conditions": "Ti(C6H6)2 at 10 Pa for 2 s, then SiH2Cl2 at 100 Pa for 10 s, each followed by 5 s in vacuum.", "method": {"slab": "The slab was cut from the crystal at rev-vdW-DF2's lattice (a = 6.520, b = 3.632, c = 4.994 Å), and is 8.2 Å thick, with its lowest 56% of atoms held and Si outermost. In rev-vdW-DF2 it had the lowest surface energy of 38 endings of 9 low-index faces that aren't polar, each in its smallest cell, at chemical potentials midway between those of the film's equilibria with its two neighbouring solids.", "dft": "Plane-wave PAW DFT in our DFT code. Each adsorbed fragment and each step was calculated alone on a slab about 11 to 14 Å wide. Learned potentials proposed poses and paths, and rev-vdW-DF2 gave the structures and the adsorbates' harmonic vibrations. r²SCAN+rVV10, optB88-vdW and RPBE are single points on those. optB88-vdW is close kin to rev-vdW-DF2, so their agreement shows little. RPBE has no dispersion, and can leave a molecule unbound on those structures, which acts as a false barrier to its landing, so its kinetics means little for bulky precursors.", "network": "The steps were listed by rule: the loss of each ligand, the scissions of small fragments, chosen transfers of H and of ligands, and the ways to volatile products. A step outside that list may be faster. A metal complex or silane that any of our cycles doses is taken only in the pose in which it lands, even where a step makes it on the face. Some have a form that is lower by 0.2 to about 2 eV, so such a step can be far too slow. A larger ligand breaks down only by the one or two routes that a rough search with the learned potential PET-MAD found easiest, and takes H in one order. That choice matters: for one Ru precursor, adding other cycles' carbon fragments cut the growth 7 to 600 times, and the precursor's own deposition thousands of times.", "rates": "Harmonic transition-state theory, on the adsorbates' own modes less a saddle's lowest, with those under 50 cm⁻¹ raised to that, and ideal gases with their full entropy. There's no tunnelling, and equivalent paths count once. Diffusion and a molecule's landing in its adsorbed state are assumed to have no barrier. An atom joins or leaves a solid, with no barrier, as a bare adatom. On a flat face a lone one usually lies well above the solid, so the last ligand may leave more easily at a real step or island. A metal atom can also do so with one of the face's O, as at a kink, and in a further run with one halogen. Either can give etching, which may or may not be real. Where DFT's layers of a compound film's own elements, or of Al or Zn, gather into islands, atoms also pass straight between those and the solids, which can speed etching as well as growth, though a step's values are a lone adatom's. Other atoms first have to leave theirs.", "simulation": "Our own mean-field rate equations, with 15 sites a nm² and nothing fitted to measurements, ran from the clean face for up to 100 cycles. Residues can go on building up for thousands, so even a growth that isn't marked as still changing may later fall, or stop. By-products never return, one with a metal, Si or B but no C or H leaves no faster than its vapour pressure in that functional allows (where it isn't also a reactant, and the calculated solids and 100 Pa of O2 can make it up; RPBE's is often many powers of ten above the others', and can give false etching), and the face keeps its structure. In a cycle, residues stay on top and block the face, and a solid that their chemical potentials favour is only noted. The precursor was also run by itself, on the steps that all its cycles on this face share, and once more with its metal's carbides, nitrides, oxides and phosphides free to grow and one atomic layer of the film within reach. Any carbon of its own can also become graphite, with no barrier, in a third such run, and in no other. In those three its own O, and its N except on a nitride, are crowded as its other fragments are. No other solid has a surface of its own, so the model can miss the growth of an oxide that ends a real window. The cycles ended sooner only where they repeated exactly, or were very slow to integrate. Any others are marked as still changing if their deposit varied by over 5% plus 0.005 atoms a nm² in the last 30, unless they swing. A swing's mean can depend on the time steps. The metal and each calculated compound of the film's two elements can grow, with no barrier to nucleation or to mixing, though a bare metal atom reaches a compound only through its pure solid, and one atomic layer of the earlier film can react in each cycle, or in the whole of a reactant's run by itself. Many windows rest on that depth. Si or B that nothing takes up stays adsorbed, so its dose limits itself by assumption. Bare foreign adatoms that are under 1e-20 a site name no solid, unless the face also holds islands of them, or bare carbon chains.", "crowding": "A fragment's binding weakens as in DFT's layers of it, or of one with the same two or more atoms other than H, and steeply beyond the densest, which a small cell can make too sharp for a large ligand. Any other, and NH3, is raised by the layer's spreading pressure times its van der Waals footprint, and if it's volatile by at most its binding. Any attraction in DFT's layers is left out, unless single atoms gather into islands. A gas with a calculated vapour pressure counts as volatile above 1e-4 Pa, a sharp switch that can itself start or stop the growth. Only this cycle's own layers lend their curves, so another cycle on this face may crowd the same fragment differently. A molecule that may lie on top of the layer takes almost no room, so one that evaporates slowly can pile up past a layer. A metal complex's saddle is raised as its reactants are, and any other by the mean of its two sides. There are no hydrogen bonds between unlike species, so NH3 and H2O are hindered too much. In 5678 of our rev-vdW-DF2 calculations of a fragment or a saddle in a layer of another, made after this rule was chosen, the mean rise was 0.52 eV, and 0.80 eV by this rule, whose mean error was 0.50 eV (77% of the rises' mean size). 40% of those layers were of O, CO, Cl or F, and 75% on pure metals. A full layer can jam, since a step's products need their whole size in it, which can give a false lack of growth. Growth can be very sensitive to those sizes: making one residue 7% smaller cut one cycle's a hundredfold, and giving fragments that differ only in H their own sizes, in place of one, moved some onsets by over 200 K, in several functionals alike. The model also assumes that H crowds only H, that bare metal atoms crowd only each other, that a co-reactant's own O, N, halogen, Si, B, Al or Zn species crowd only each other (but for O beside a halide or oxide precursor), and that all the rest crowd each other. In DFT's layers those groups do crowd each other. The assumption stands in for a real layer's defects and for reactions on top of it, so the groups' amounts can add up to more than a real face holds. One further run has a single group. Where a layer was calculated in two cells, and its lone fragment binds more strongly in the wider one than in the narrower, that gain is left out, as is any smaller repulsion."}, "checks_against_measurements": ["This model missed our pass mark against published processes (70% of each outcome right, and temperatures within 50 K, better than guessing their median and 75% in order). So did an earlier version, whose cases guided its changes. It ran at its own doses, on flat faces, and is fitted to no case, but wasn't built blind to any. Growth counted, self-limited or not, at any temperature that the paper tried, unless one foreign solid stayed favoured. The figures are rev-vdW-DF2's. Its new cases are too few for a pass. Of 6 processes that grew the metal, it grew it in 3, but all of those are just old cases with one more dose. In 6 that grew an oxide or a nitride, it grew no metal, but nothing else either. For 7 precursors, its temperatures of decomposition were a mean 219 K from the published ones (42% of the absolute temperature; +162 K with its sign), or 120 K (23%; +40 K) if their carbon can become graphite, against 85 K for guessing their median. Many of the published ones are only upper bounds, and one is disputed. On the old cases, which are no test of the changes, it grew the metal in 19 of the 24 that did (RPBE in 4, and rev-vdW-DF2 in 2 if every adsorbate crowds every other), and wrongly in 3 of the 11 that didn't. It was off by 78 K (16%; +58 K) in 18 lowest reported temperatures of growth, against 47 K for guessing, and by 267 K (50%; +255 K) in 8 of decomposition, or 126 K (24%; +37 K) with graphite, against 86 K. Temperatures outside 50 to 650 °C count as those ends, and without graphite 9 of the 15 precursors didn't decompose below 650 °C. Most of the processes that grew the metal burn the ligands of Ru, Rh or Ir, and none confirms the model's growth from a chloride, or of a silicide or an aluminide.", "The model also missed our pass mark on published processes for Co, Cu, Ni, Pt, W and four nitrides, with no silicide or aluminide among them. They were listed beforehand, but the model was then changed after runs on closely related cycles, and a few weren't calculated. In rev-vdW-DF2 it grew the metal in 13 of 15 that did (7 if every adsorbate crowds every other, and 4 in RPBE), though two of those were only a Cu precursor's own decomposition. The count stayed at 13 until more of nitrogen's steps were added, which made it 14, but that came after these results had been seen, so the gain is no test. It grew the metal in just 2 of 12 more that had been set aside as poorer tests. It grew a conducting nitride in 2 of 10 that did, and only from 450 °C. Of 28 that gave an oxide, another nitride or nothing, it wrongly grew the conductor in 11 (4 with that crowding), and nothing in 14. With O₂ or O₃ as the only co-reactant, all 12 processes of Co, Cu, Ni and W really gave oxides, but it gave the metal in 7. It was off by a mean 122 K (23% of the absolute temperature; +89 K with its sign) in 11 lowest reported temperatures of growth, most of all on the nitrides, against 79 K for guessing their median. In 11 temperatures of decomposition, many only bounds and none on Cu or Ni, it was off by 264 K (51%; +264 K), or 135 K (26%; +84 K) with graphite, against 66 K. Those figures count as 650 °C the 2 that didn't grow below that, and the 7 that didn't decompose (1 with graphite).", "Against the tabulated enthalpies of 26 whole reactions of 12 precursors (halides, carbonyls and RuO₄), for each molecule of precursor, the mean absolute error was 1.57 eV (47% of the mean size) in rev-vdW-DF2, 1.59 (47%) in r²SCAN+rVV10, 1.94 (57%) in optB88-vdW and 1.76 (52%) in RPBE. Every one was too far uphill in every method, so the methods' spread doesn't show this error. VASP repeated three of them in all but RPBE, and was a further 0.05 to 0.36 eV uphill (2% to 13% of the error). In rev-vdW-DF2, 93 differences between them of over 0.3 eV (5.1 on average) were 15% off, and 95% had the right sign. So rev-vdW-DF2 missed our pass mark (0.5 eV and 15%). For 3 that burn two precursors' ligands, the mean absolute error was 5.53 eV (8.9% of the mean size) in rev-vdW-DF2, 4.46 (7.1%) in r²SCAN+rVV10, 5.67 (9.1%) in optB88-vdW and 4.88 (7.8%) in RPBE. So rev-vdW-DF2 missed our pass mark (the same).", "Against 15 barriers of small molecules on Ru, Rh, Ir and NiAl, derived from measurements (three are those of functionals that match molecular beams, one of them RPBE), the mean absolute error was 0.41 eV (46% of the mean size) in rev-vdW-DF2, 0.50 (55%) in r²SCAN+rVV10, 0.35 (39%) in optB88-vdW and 0.16 (18%) in RPBE. On average rev-vdW-DF2 put the 7 from the gas 0.56 eV (77%) too low, the 5 splittings on the surface 0.29 eV (31%) too low and the 3 recombinations 0.28 eV (22%) too high. In rev-vdW-DF2, 29 differences between them of over 0.2 eV (0.87 on average) were 58% off, and 86% had the right sign. So rev-vdW-DF2 missed our pass mark (0.2 eV and 25%, with differences under 50% off and 85% right in sign). RPBE met it. Trends between faces are barely tested. No measured case had a halogen, a precursor or a large ligand, or was on Mo or a silicide.", "Against 9 binding energies of H, O and small molecules on Ru, Rh and Ir, derived from measurements, the mean absolute error was 0.33 eV (29% of the mean size) in rev-vdW-DF2, 0.49 (43%) in r²SCAN+rVV10, 0.33 (29%) in optB88-vdW and 0.29 (25%) in RPBE. In rev-vdW-DF2, all of them were too strong. RPBE's error is mostly that of NH₃ and two alkanes, which it binds too weakly or not at all. In rev-vdW-DF2, 7 differences between them of over 0.2 eV (0.61 on average) were 25% off, and 100% had the right sign. So rev-vdW-DF2 missed our pass mark (0.2 eV and 25%, with differences under 50% off and 85% right in sign). Trends between faces are barely tested. No measured case had a halogen, a precursor or a large ligand, or was on Mo or a compound."], "this_network": {"fragments": 75, "steps": {"with a saddle": 89, "with no saddle on their lowest proposed path": 1, "with an estimated top": 2, "dropped, since a fragment of theirs falls apart by itself": 1}, "layers": 13}, "how_steps_are_given": "Each functional's list is the reaction energy and the barrier (electronic, in eV), and log10 of the rate constant per second at 200, 300 and 400 °C. All are for the bare face, and count from reactants that lie apart, so crowding changes them. A rate is the constant times each reactant's coverage, and a landing's is for one site at its dose's pressure. The bonds and the prefactor are rev-vdW-DF2's, and the prefactor goes with the electronic barrier at 300 °C. The lists of fastest steps rank only scissions, chosen transfers and desorption, and not additions or most other reverse steps, which may be faster.", "cycle": {"simulation": "rev-vdW-DF2's at 400 °C", "outcome": "no growth of TiSi, with solid SiC favoured", "route": "A closed route for one unit of film, which doesn't run at any useful rate. It's pieced together from the commonest steps in any of that simulation's cycles, with a preference for taking up a co-reactant and for ordinary by-products.", "net": {"reaction": "Ti(C6H6)2(g) + 3 SiH2Cl2(g) → TiSi(s) + 2 C6H6(g) + 2 SiHCl3(g) + 2 H2(g)", "electronic energy, and free energy at 200, 300 and 400 °C with each gas at 1 bar, in eV": {"rev-vdW-DF2": [-1.71, -2.74, -2.94, -3.15], "r²SCAN+rVV10": [-1.69, -2.72, -2.92, -3.13], "optB88-vdW": [-1.6, -2.64, -2.84, -3.04], "RPBE": [-1.95, -2.98, -3.18, -3.39]}, "agreement": "The functionals agree on the sign at 300 °C, where they differ by up to 0.34 eV, or 11% of its mean size.", "by_other_methods": {"about": "Enthalpy at 298 K, partly from measurement. The gases and the solid's free atoms are in each method, in Gaussians, with rev-vdW-DF2's vibrations. The atoms condense by their elements' measured enthalpies of sublimation (CRC Handbook, 2000), and a compound forms from its elements in rev-vdW-DF2. It has no spin–orbit coupling, whose lowering of a heavy atom would put deposition further downhill. No rate or simulation uses it. Against the tabulated enthalpies of 12 reductions of gaseous halides and oxides by H₂, the mean absolute error was 0.46 eV (20% of the mean size) in ωB97M-V, 0.55 (23%) in ωB97M(2) and 0.35 (15%) in CCSD(T). So ωB97M-V missed our pass mark (0.5 eV and 15%). On the 26 reactions by which the slabs' methods were checked, the mean absolute error was 0.72 eV (21% of the mean size) in ωB97M-V, 0.85 (25%) in ωB97M(2) and 0.32 (9.4%) in CCSD(T). On the 3 that burn ligands, the mean absolute error was 1.68 eV (2.7% of the mean size) in ωB97M-V, 1.68 (2.7%) in ωB97M(2) and 0.32 (2.1%) in CCSD(T) (on the 1 that gave a value). No scored case had Rh or Ir.", "enthalpy_at_25_°C_eV": {"CCSD(T)": -1.7, "ωB97M-V": -2.61, "ωB97M(2)": -1.84}}}, "doses": [{"dose": "Ti(C6H6)2", "sum": "Ti(C6H6)2(g) → Ti(cyclo[CCHCHCHCHCH])* + CCHCHCHCC* + 2 H2(g)", "steps": [{"step": "Ti(C6H6)2(g) → Ti(C6H6)2*", "rev-vdW-DF2": [-1.03, 0.0, 3.8, 3.7, 3.7], "r²SCAN+rVV10": [-1.09, 0.0, 3.8, 3.7, 3.7], "optB88-vdW": [-1.11, 0.0, 3.8, 3.7, 3.7], "RPBE": [0.09, 0.09, -1.6, -1.2, -0.8]}, {"step": "Ti(C6H6)2* → Ti(cyclo[CCHCHCHCHCH])(C6H6)* + H*", "rev-vdW-DF2": [-0.67, 0.26, 10.1, 10.3, 10.4], "r²SCAN+rVV10": [-0.58, 0.38, 8.8, 9.3, 9.6], "optB88-vdW": [-0.49, 0.39, 8.6, 9.1, 9.4], "RPBE": [0.49, 1.09, 1.2, 3.0, 4.2], "bonds_at_the_saddle": "C–H 1.46 Å", "log10_prefactor": 12.6}, {"step": "Ti(cyclo[CCHCHCHCHCH])(C6H6)* → Ti(C6H6)* + cyclo[CCHCHCHCHCH]*", "rev-vdW-DF2": [0.04, 0.35, 8.5, 9.2, 9.6], "r²SCAN+rVV10": [-0.05, 0.35, 8.5, 9.1, 9.6], "optB88-vdW": [-0.07, 0.32, 8.7, 9.4, 9.8], "RPBE": [-0.43, 0.31, 8.8, 9.5, 9.9], "bonds_at_the_saddle": "Ti–C 3.23 Å", "log10_prefactor": 12.2}, {"step": "Ti(C6H6)* → Ti(cyclo[CCHCHCHCHCH])* + H*", "rev-vdW-DF2": [-0.08, 1.06, 2.8, 4.5, 5.7], "r²SCAN+rVV10": [-0.05, 1.14, 1.9, 3.8, 5.2], "optB88-vdW": [0.06, 1.11, 2.3, 4.1, 5.4], "RPBE": [0.33, 1.15, 1.8, 3.7, 5.1], "bonds_at_the_saddle": "C–H 1.71 Å", "log10_prefactor": 13.8}, {"step": "cyclo[CCHCHCHCHCH]* → cyclo[CCCHCHCHCH]* + H*", "rev-vdW-DF2": [0.36, 0.97, 4.4, 6.0, 7.1], "r²SCAN+rVV10": [0.41, 1.06, 3.4, 5.1, 6.4], "optB88-vdW": [0.44, 1.01, 4.0, 5.6, 6.7], "RPBE": [0.45, 0.95, 4.6, 6.1, 7.2], "bonds_at_the_saddle": "C–H 1.68 Å", "log10_prefactor": 14.4}, {"step": "cyclo[CCCHCHCHCH]* → CCHCHCHCHC*", "rev-vdW-DF2": [-0.08, 1.04, 2.7, 4.5, 5.8], "r²SCAN+rVV10": [-0.1, 1.18, 1.2, 3.3, 4.8], "optB88-vdW": [-0.04, 1.09, 2.2, 4.1, 5.4], "RPBE": [0.34, 1.28, 0.1, 2.4, 4.0], "bonds_at_the_saddle": "C–C 1.90 Å", "log10_prefactor": 13.6}, {"step": "CCHCHCHCHC* → CCHCHCHCC* + H*", "rev-vdW-DF2": [0.48, 1.33, 0.8, 3.0, 4.6], "r²SCAN+rVV10": [0.55, 1.43, -0.2, 2.2, 3.9], "optB88-vdW": [0.51, 1.41, 0.0, 2.3, 4.0], "RPBE": [0.61, 1.41, 0.0, 2.3, 4.0], "bonds_at_the_saddle": "C–H 1.63 Å", "log10_prefactor": 14.7}, {"step": "2 H* → H2*", "times": "2", "rev-vdW-DF2": [0.11, 0.74, 6.3, 7.6, 8.5], "r²SCAN+rVV10": [0.14, 0.79, 5.8, 7.2, 8.2], "optB88-vdW": [0.07, 0.74, 6.3, 7.6, 8.6], "RPBE": [-0.01, 0.69, 6.8, 8.0, 8.9], "bonds_at_the_saddle": "H–H 1.36 Å", "log10_prefactor": 14.1}, {"step": "H2* → H2(g)", "times": "2", "rev-vdW-DF2": [0.38, 0.38, 11.3, 11.9, 12.2], "r²SCAN+rVV10": [0.42, 0.42, 10.9, 11.5, 12.0], "optB88-vdW": [0.36, 0.36, 11.6, 12.1, 12.4], "RPBE": [0.17, 0.17, 13.0, 13.1, 13.1], "log10_prefactor": 15.2}]}, {"dose": "SiH2Cl2", "sum": "Ti(cyclo[CCHCHCHCHCH])* + CCHCHCHCC* + 3 SiH2Cl2(g) → TiSi(s) + 2 C6H6(g) + 2 SiHCl3(g)", "steps": [{"step": "Ti(cyclo[CCHCHCHCHCH])* → Ti* + cyclo[CCHCHCHCHCH]*", "rev-vdW-DF2": [1.95, 2.17, -9.7, -5.6, -2.7], "r²SCAN+rVV10": [1.89, 2.15, -9.5, -5.4, -2.5], "optB88-vdW": [1.78, 1.98, -7.7, -4.0, -1.3], "RPBE": [1.75, 2.01, -8.0, -4.2, -1.5], "bonds_at_the_saddle": "Ti–C 3.07 Å", "log10_prefactor": 13.5}, {"step": "SiH2Cl2(g) → SiH2Cl2*", "times": "3", "rev-vdW-DF2": [-1.51, 0.0, 4.9, 4.9, 4.8], "r²SCAN+rVV10": [-1.48, 0.0, 4.9, 4.9, 4.8], "optB88-vdW": [-1.44, 0.0, 4.9, 4.9, 4.8], "RPBE": [-0.38, 0.0, 4.5, 3.9, 3.6]}, {"step": "SiH2Cl2* → SiHCl2* + H*", "times": "3", "rev-vdW-DF2": [-0.18, 0.01, 13.0, 13.1, 13.1], "r²SCAN+rVV10": [-0.15, 0.03, 13.0, 13.0, 13.0], "optB88-vdW": [-0.2, 0.02, 13.0, 13.0, 13.0], "RPBE": [-0.14, 0.02, 13.0, 13.0, 13.0], "bonds_at_the_saddle": "Si–H 1.85 Å", "log10_prefactor": 13.2}, {"step": "SiHCl2* → SiHCl* + Cl*", "rev-vdW-DF2": [-0.05, 0.15, 11.5, 11.7, 11.9], "r²SCAN+rVV10": [-0.05, 0.2, 10.9, 11.2, 11.5], "optB88-vdW": [-0.08, 0.13, 11.6, 11.8, 12.0], "RPBE": [-0.14, 0.16, 11.3, 11.6, 11.8], "bonds_at_the_saddle": "Cl–Si 2.80 Å", "log10_prefactor": 13.0}, {"step": "SiHCl2* → SiCl2* + H*", "times": "2", "rev-vdW-DF2": [0.12, 0.51, 8.5, 9.4, 10.0], "r²SCAN+rVV10": [0.2, 0.47, 8.9, 9.7, 10.3], "optB88-vdW": [0.19, 0.58, 7.7, 8.7, 9.4], "RPBE": [0.23, 0.36, 10.0, 10.6, 11.0], "bonds_at_the_saddle": "Si–H 2.01 Å", "log10_prefactor": 13.8}, {"step": "SiHCl* → SiH* + Cl*", "rev-vdW-DF2": [0.0, 0.05, 12.2, 12.3, 12.3], "r²SCAN+rVV10": [0.05, 0.15, 11.2, 11.4, 11.6], "optB88-vdW": [-0.03, 0.08, 12.0, 12.1, 12.2], "RPBE": [0.02, 0.18, 10.8, 11.2, 11.4], "bonds_at_the_saddle": "Si–Cl 2.88 Å", "log10_prefactor": 12.7}, {"step": "SiCl2* + Cl* → SiCl3*", "times": "2", "rev-vdW-DF2": [0.13, 0.25, 9.8, 10.2, 10.6], "r²SCAN+rVV10": [0.04, 0.21, 10.2, 10.6, 10.9], "optB88-vdW": [0.14, 0.24, 9.8, 10.3, 10.6], "RPBE": [0.04, 0.15, 10.8, 11.1, 11.3], "bonds_at_the_saddle": "Si–Cl 2.85 Å", "log10_prefactor": 12.4}, {"step": "SiH* → Si* + H*", "rev-vdW-DF2": [-0.08, 0.28, 10.8, 11.2, 11.5], "r²SCAN+rVV10": [-0.12, 0.32, 10.4, 10.9, 11.3], "optB88-vdW": [-0.01, 0.36, 9.9, 10.5, 10.9], "RPBE": [-0.06, 0.32, 10.3, 10.8, 11.2], "bonds_at_the_saddle": "Si–H 2.03 Å", "log10_prefactor": 13.7}, {"step": "CCHCHCHCC* + H* → CCHCHCHCHC*", "rev-vdW-DF2": [-0.48, 0.86, 4.6, 6.2, 7.2], "r²SCAN+rVV10": [-0.55, 0.88, 4.4, 6.0, 7.1], "optB88-vdW": [-0.51, 0.9, 4.1, 5.8, 6.9], "RPBE": [-0.61, 0.8, 5.2, 6.7, 7.7], "bonds_at_the_saddle": "C–H 1.63 Å", "log10_prefactor": 13.7}, {"step": "CCHCHCHCHC* → cyclo[CCCHCHCHCH]*", "rev-vdW-DF2": [0.08, 1.12, 2.1, 4.2, 5.6], "r²SCAN+rVV10": [0.1, 1.28, 0.4, 2.8, 4.4], "optB88-vdW": [0.04, 1.13, 2.0, 4.1, 5.6], "RPBE": [-0.34, 0.95, 4.0, 5.7, 6.9], "bonds_at_the_saddle": "C–C 1.90 Å", "log10_prefactor": 14.0}, {"step": "cyclo[CCCHCHCHCH]* + H* → cyclo[CCHCHCHCHCH]*", "rev-vdW-DF2": [-0.36, 0.6, 6.8, 8.0, 8.7], "r²SCAN+rVV10": [-0.41, 0.65, 6.3, 7.6, 8.4], "optB88-vdW": [-0.44, 0.57, 7.2, 8.3, 9.0], "RPBE": [-0.45, 0.5, 8.0, 8.9, 9.5], "bonds_at_the_saddle": "C–H 1.68 Å", "log10_prefactor": 13.3}, {"step": "cyclo[CCHCHCHCHCH]* + H* → C6H6*", "times": "2", "rev-vdW-DF2": [-0.13, 1.06, 3.0, 5.0, 6.4], "r²SCAN+rVV10": [-0.13, 1.11, 2.4, 4.5, 6.0], "optB88-vdW": [-0.23, 1.01, 3.5, 5.4, 6.7], "RPBE": [-0.58, 0.54, 8.5, 9.5, 10.2], "bonds_at_the_saddle": "C–H 1.72 Å", "log10_prefactor": 14.3}, {"step": "C6H6* → C6H6(g)", "times": "2", "rev-vdW-DF2": [0.65, 0.65, 9.1, 10.1, 10.8], "r²SCAN+rVV10": [0.69, 0.69, 8.6, 9.7, 10.4], "optB88-vdW": [0.73, 0.73, 8.2, 9.4, 10.1], "RPBE": [-0.22, 0.0, 13.0, 13.1, 13.1], "log10_prefactor": 15.7}, {"step": "SiCl3* + H* → SiHCl3*", "times": "2", "rev-vdW-DF2": [0.38, 0.4, 8.6, 9.3, 9.8], "r²SCAN+rVV10": [0.33, 0.36, 9.0, 9.7, 10.2], "optB88-vdW": [0.41, 0.43, 8.3, 9.1, 9.6], "RPBE": [0.35, 0.38, 8.8, 9.5, 10.0], "bonds_at_the_saddle": "Si–H 1.83 Å", "log10_prefactor": 12.8}, {"step": "SiHCl3* → SiHCl3(g)", "times": "2", "rev-vdW-DF2": [1.45, 1.45, 1.7, 4.3, 6.1], "r²SCAN+rVV10": [1.39, 1.39, 2.4, 4.8, 6.5], "optB88-vdW": [1.4, 1.4, 2.3, 4.8, 6.5], "RPBE": [0.21, 0.21, 13.0, 13.1, 13.1], "log10_prefactor": 17.1}, {"step": "Ti* → Ti(s)", "reaction_energy_eV": {"rev-vdW-DF2": -1.12, "r²SCAN+rVV10": -0.99, "optB88-vdW": -1.12, "RPBE": -1.08}}, {"step": "1/2 Ti(s) + Si* → 1/2 TiSi2(s)", "times": "2", "reaction_energy_eV": {"rev-vdW-DF2": -1.04, "r²SCAN+rVV10": -1.15, "optB88-vdW": -0.98, "RPBE": -1.05}}, {"step": "TiSi2(s) → TiSi(s) + Si*", "reaction_energy_eV": {"rev-vdW-DF2": 0.32, "r²SCAN+rVV10": 0.33, "optB88-vdW": 0.24, "RPBE": 0.34}}]}]}, "competing_reactions": {"fastest_steps_of_each_reactant_and_ligand": {"Ti(C6H6)2*": [{"step": "Ti(C6H6)2* → Ti(cyclo[CCHCHCHCHCH])(C6H6)* + H*", "values": "as above"}, {"step": "Ti(C6H6)2* → Ti(C6H6)2(g)", "rev-vdW-DF2": [1.03, 1.03, 6.4, 8.1, 9.3], "r²SCAN+rVV10": [1.09, 1.09, 5.7, 7.5, 8.8], "optB88-vdW": [1.11, 1.11, 5.5, 7.4, 8.7], "RPBE": [-0.09, 0.0, 13.0, 13.1, 13.1], "log10_prefactor": 17.1}, {"step": "Ti(C6H6)2* → Ti(C6H6)* + C6H6*", "note": "Its top is the highest of several saddles.", "rev-vdW-DF2": [-0.76, 0.58, 6.1, 7.2, 7.9], "r²SCAN+rVV10": [-0.77, 0.6, 6.0, 7.0, 7.8], "optB88-vdW": [-0.79, 0.55, 6.5, 7.5, 8.1], "RPBE": [-0.53, 1.05, 1.2, 3.1, 4.4], "bonds_at_the_saddle": "Ti–C 2.35 Å", "log10_prefactor": 12.3}], "SiH2Cl2*": [{"step": "SiH2Cl2* → SiHCl2* + H*", "values": "as above"}, {"step": "SiH2Cl2* → SiH2Cl* + Cl*", "rev-vdW-DF2": [-0.32, 0.14, 11.3, 11.5, 11.7], "r²SCAN+rVV10": [-0.29, 0.11, 11.5, 11.7, 11.8], "optB88-vdW": [-0.39, 0.16, 11.1, 11.4, 11.5], "RPBE": [-0.41, 0.04, 12.3, 12.4, 12.4], "bonds_at_the_saddle": "Si–Cl 2.73 Å", "log10_prefactor": 12.7}, {"step": "SiH2Cl2* → SiH2Cl2(g)", "rev-vdW-DF2": [1.51, 1.51, 1.3, 4.0, 5.9], "r²SCAN+rVV10": [1.48, 1.48, 1.7, 4.3, 6.1], "optB88-vdW": [1.44, 1.44, 2.0, 4.6, 6.4], "RPBE": [0.38, 0.38, 13.0, 13.1, 13.1], "log10_prefactor": 17.3}], "C6H6*": [{"step": "C6H6* → C6H6(g)", "values": "as above"}, {"step": "C6H6* → cyclo[CCHCHCHCHCH]* + H*", "rev-vdW-DF2": [0.13, 1.19, 1.9, 3.8, 5.2], "r²SCAN+rVV10": [0.13, 1.24, 1.4, 3.4, 4.8], "optB88-vdW": [0.23, 1.24, 1.4, 3.4, 4.8], "RPBE": [0.58, 1.13, 2.6, 4.4, 5.7], "bonds_at_the_saddle": "C–H 1.72 Å", "log10_prefactor": 14.3}]}, "the_precursor_alone": {"about": "One dose and purge of the precursor on the clean face at 400 °C, in rev-vdW-DF2's simulation.", "gases_given_off_less_taken_up_per_nm2": {"H2(g)": 3.9, "Ti(C6H6)2(g)": -1.7, "C2H2(g)": 0.026, "C6H6(g)": 0.025}, "left_on_each_nm2": {"Ti(cyclo[CCHCHCHCHCH])*": 1.7, "CCHCHCHCC*": 1.3, "CCC*": 0.71, "Si*": 0.31}, "one_of_its_routes": "Ti(C6H6)2(g) → Ti(cyclo[CCHCHCHCHCH])* + CCHCHCHCC* + 2 H2(g)", "steps": [{"step": "Ti(C6H6)2(g) → Ti(C6H6)2*", "values": "as above"}, {"step": "Ti(C6H6)2* → Ti(cyclo[CCHCHCHCHCH])(C6H6)* + H*", "values": "as above"}, {"step": "Ti(cyclo[CCHCHCHCHCH])(C6H6)* → Ti(C6H6)* + cyclo[CCHCHCHCHCH]*", "values": "as above"}, {"step": "Ti(C6H6)* → Ti(cyclo[CCHCHCHCHCH])* + H*", "values": "as above"}, {"step": "cyclo[CCHCHCHCHCH]* → cyclo[CCCHCHCHCH]* + H*", "values": "as above"}, {"step": "cyclo[CCCHCHCHCH]* → CCHCHCHCHC*", "values": "as above"}, {"step": "CCHCHCHCHC* → CCHCHCHCC* + H*", "values": "as above"}, {"step": "2 H* → H2*", "times": "2", "values": "as above"}, {"step": "H2* → H2(g)", "times": "2", "values": "as above"}]}, "by_thermodynamics": {"about": "Each reactant's most favourable overall reaction by itself or with the film, whatever its rate, among the calculated solids and this network's gases, by rev-vdW-DF2's free energy at 300 °C.", "Ti(C6H6)2": {"reaction": "22 TiSi(s) + Ti(C6H6)2(g) → 11 TiSi2(s) + 12 TiC(s) + 6 H2(g)", "electronic energy, and free energy at 200, 300 and 400 °C with each gas at 1 bar, in eV": {"rev-vdW-DF2": [-7.41, -11.7, -12.28, -12.86], "r²SCAN+rVV10": [-7.01, -11.31, -11.89, -12.47], "optB88-vdW": [-7.1, -11.39, -11.97, -12.55], "RPBE": [-2.75, -7.04, -7.62, -8.2]}, "agreement": "The functionals agree on the sign at 300 °C, where they differ by up to 4.66 eV, or 43% of its mean size."}, "SiH2Cl2": {"reaction": "2 TiSi(s) + SiH2Cl2(g) → 3/2 TiSi2(s) + 1/2 TiCl4(g) + H2(g)", "electronic energy, and free energy at 200, 300 and 400 °C with each gas at 1 bar, in eV": {"rev-vdW-DF2": [-0.42, -0.69, -0.74, -0.79], "r²SCAN+rVV10": [-0.25, -0.52, -0.57, -0.62], "optB88-vdW": [-0.25, -0.52, -0.57, -0.62], "RPBE": [-0.28, -0.55, -0.6, -0.65]}, "agreement": "The functionals agree on the sign at 300 °C, where they differ by up to 0.17 eV, or 27% of its mean size."}}, "decomposition_in_the_gas": {"method": "Single points in Gaussian bases in our DFT code, on PBE0-D3(BJ) structures, for the single steps that a search with the learned potential OrbMol-v2 found likeliest. Saddles have transition-state theory's rates, and bonds that break without one a ceiling, from rejoining at every collision. The rates are for 10 Pa of the vapour in 100 Pa of N2, and are forward ones alone, so less is lost where the products rejoin. Surfaces, chains and routes of several steps aren't counted, and can be far faster. Against 5 measured rates of silanes' and aluminium alkyls' eliminations at high pressure, the rates were off by a mean factor of 18.1 in ωB97M-V, 19.8 in PBE0-D3(BJ) and 86.0 in r²SCAN-D4. As free-energy barriers, in ωB97M-V, 8 differences between them of over 0.2 eV (0.68 on average) were 29% off, and 100% had the right sign. So ωB97M-V missed our pass mark (tenfold, with differences under 50% off and 85% right in sign). No transition metal's rate was checked, nor the slowing at low pressure. These rates aren't in the simulation.", "Ti(C6H6)2": {"fastest_at_400_°C": "Ti(C6H6)2 → Ti(C6H6) + C6H6", "doubts": ["Some of these results are doubtful; see the notes after them."], "log10 of a ceiling on the calculated channels' forward rate per second at 200, 300 and 400 °C": {"ωB97M-V": [-10.7, -5.3, -1.5], "PBE0-D3(BJ)": [-13.1, -7.3, -3.2], "r²SCAN-D4": [-14.2, -8.2, -4.0], "ωB97M(2)": [-18.5, -11.7, -7.0], "CCSD(T)": [-18.9, -12.1, -7.3]}, "notes_on_the_results": {"doubts": ["The fastest channel, Ti(C6H6)2 → Ti(C6H6) + C6H6, needs a change of spin, so its real rate may be lower by many powers of ten.", "ωB97M-V's energy of Ti(C6H6)2 → Ti(C6H6) + C6H6 is 75 kJ/mol below CCSD(T)'s 360 (both electronic), so the main value is unsure.", "The energy of Ti(C6H6)2 → Ti(C6H6) + C6H6 by ωB97M(2) lies 39 kJ/mol outside the other functionals' 286 to 318 (all electronic). Either side may be wrong."]}}, "SiH2Cl2": {"fastest_at_400_°C": "SiH2Cl2 → SiHCl + HCl", "log10 of the calculated channels' forward rate per second at 200, 300 and 400 °C": {"ωB97M-V": [-18.9, -13.3, -9.4], "PBE0-D3(BJ)": [-17.4, -12.1, -8.4], "r²SCAN-D4": [-18.2, -12.7, -8.9], "ωB97M(2)": [-19.7, -14.0, -10.0], "CCSD(T)": [-19.3, -13.6, -9.7]}}}}, "simulated_growth": {"about": "Simulated every 25 °C. Growth is the metal's atoms a nm² in the last cycle, and counts from 0.15. It's unlimited, as in chemical vapour deposition, if it's over 30 or if a dose of the precursor by itself still deposits over a quarter as much after 200 to 1,900 s of it, on the shared steps, which lack any traps or routes that this cycle's add. That deposit may then still be changing, by tenfold or more. What one reactant deposits otherwise is named at about that share, and etching is a net loss of the metal. Such rates assume an endless supply of gas. Self-limited growth needn't be saturated, since the cycle may clear the residues that stop a reactant by itself. A window is where growth is self-limited, the metal's share of the deposit is within 9 at.% of the film's, the precursor doesn't go on depositing with its residues, and no foreign solid is named. One is named only if it's favoured at the end of every dose (in unlimited growth, of the precursor's), among the elements and the incomplete set of compounds, nearly all binary, that were calculated. The face also has to hold over one atom a nm² of each of its foreign elements, even if only in whole ligands, so a solid may be favoured within a window too. Of several, the one that gains most for each of its atoms is named, though another may be more stable. All four functionals put every checked deposition from a halide, a carbonyl or RuO4 too far uphill, by about half of its enthalpy's mean size, so a lack of growth, or etching, may be false even where they agree.", "doubt": "The precursor's carbon has no sink in the model's main runs, so any that stays shuts the face, and limits the growth by assumption. A lack of deposition by the precursor alone, or a window's upper end, is therefore no sign that it's stable. In the other limit, if its carbon can also become graphite with no barrier, which may be too easy, the precursor alone first goes on depositing at 425 °C in rev-vdW-DF2. Only bare C atoms and chains become graphite, so any other fragments can jam the face, and delay that by over 100 K. ", "rev-vdW-DF2": {"outcomes": {"50 to 650 °C": "no growth of TiSi, with solid SiC favoured"}, "°C": [100, 150, 200, 250, 300, 350, 400], "Ti in a cycle": [0, 0, 0, 0, 0, 0, 0], "Si in a cycle": [0, 0, 0, 0, 0, 0.0075, 0.0053], "Ti from the precursor alone, with no sink for its carbon": [0, 0, 0, 0, 0, 0, 0.015], "Ti from the precursor alone, if its residues can form solids, and its carbon graphite, with no barrier": [0, 0, 0, 0, 0, 0, 0.042], "still_changing_in_the_last_cycle": "400 °C", "C left in broken ligands by its first dose": [21, 21, 21, 21, 21, 21, 20], "at_400_°C_where_the_cycles_give_no_growth": {"left_on_each_nm2": {"Si*": 14, "CCC*": 5.2, "Ti(cyclo[CCHCHCHCHCH])*": 0.057}, "most_limiting_step": "C2H2* → C2H2(g), in the dose and purge of SiH2Cl2. Its barrier on the bare face is 2.58 eV. Made ten times faster both ways, it raises the growth a few cycles later from 0.0022 to 0.0035, the most of 33 tried that pile up no residue. Over the last 20 of 200 more cycles the mean growth is 0.007 with that haste, and 0.00091 without."}}, "r²SCAN+rVV10": {"outcomes": {"50 to 650 °C": "no growth of TiSi, with solid SiC favoured"}, "°C": [100, 150, 200, 250, 300, 350, 400], "Ti in a cycle": [0, 0, 0, 0, 0, 0.0057, 0], "Si in a cycle": [0, 0, 0, 0, 0, 0.011, 0], "Ti from the precursor alone, with no sink for its carbon": [0, 0, 0, 0, 0, 0, 0.018], "Ti from the precursor alone, if its residues can form solids, and its carbon graphite, with no barrier": [0, 0, 0, 0, 0, 0, 0.06], "still_changing_in_the_last_cycle": "375 °C", "C left in broken ligands by its first dose": [16, 21, 21, 21, 21, 21, 20], "at_400_°C_where_the_cycles_give_no_growth": {"left_on_each_nm2": {"Si*": 14, "CCC*": 5.3}, "most_limiting_step": "SiH2Cl2* → SiHCl2* + H*, in the dose and purge of SiH2Cl2. Its barrier on the bare face is 0.03 eV. Made ten times faster both ways, it raises the growth a few cycles later from 0.00067 to 0.025, the most of 33 tried that pile up no residue. Over the last 20 of 200 more cycles the mean growth is 0.056 with that haste, and 0.00033 without."}}, "optB88-vdW": {"outcomes": {"50 to 325 °C": "no growth of TiSi, with solid SiC favoured", "350 to 450 °C": "self-limited growth, off the film's composition, with solid SiC favoured", "475 to 650 °C": "no growth of TiSi, with solid SiC favoured"}, "°C": [100, 150, 200, 250, 300, 350, 400], "Ti in a cycle": [0, 0, 0, 0, 0.023, 0.37, 1.4], "Si in a cycle": [0, 0, 0, 0, 0.046, 0.74, 2.8], "Ti from the precursor alone, with no sink for its carbon": [0, 0, 0, 0, 0, 0.02, 0], "Ti from the precursor alone, if its residues can form solids, and its carbon graphite, with no barrier": [0, 0, 0, 0, 0, 0.062, 0.97], "C left in broken ligands by its first dose": [20, 21, 21, 21, 20, 20, 20], "at_325_°C_where_the_cycles_give_no_growth": {"left_on_each_nm2": {"Si*": 14, "Ti(cyclo[CCHCHCHCHCH])*": 2.8, "CCC*": 0.078}, "most_limiting_step": "Ti(C6H6)* → Ti* + C6H6*, in the dose and purge of SiH2Cl2. Its barrier on the bare face is 1.64 eV. Made ten times faster both ways, it raises the growth a few cycles later from 0.1 to 0.56, the most of 29 tried that pile up no residue. Over the last 20 of 200 more cycles the mean growth is 0.56 with that haste, and 0.1 without. It makes a bare adatom, which real growth may not need."}}, "RPBE": {"outcomes": {"50 to 650 °C": "no growth of TiSi"}, "°C": [100, 150, 200, 250, 300, 350, 400], "Ti in a cycle": [0, 0, 0, 0, 0, 0, 0], "Si in a cycle": [0, 0, 0, 0, 0, 0, 0], "Ti from the precursor alone, with no sink for its carbon": [0, 0, 0, 0, 0, 0, 0], "Ti from the precursor alone, if its residues can form solids, and its carbon graphite, with no barrier": [0, 0, 0, 0, 0, 0, 0], "C left in broken ligands by its first dose": [0, 0, 0, 0, 0, 0, 0], "at_400_°C_where_the_cycles_give_no_growth": {"left_on_each_nm2": {"Si*": 14}, "most_limiting_step": "Ti(C6H6)2* → Ti(C6H6)* + C6H6*, in the dose and purge of Ti(C6H6)2. Its barrier on the bare face is 1.05 eV. Made ten times faster both ways, it raises the growth a few cycles later from 1.2e-08 to 7.7e-08, the most of 32 tried that pile up no residue. Over the last 20 of 200 more cycles the mean growth is 7.9e-08 with that haste, and 1.2e-08 without."}}, "rev-vdW-DF2, if every adsorbate crowds every other": {"50 °C": "no growth of TiSi, with solid SiC favoured", "75 °C": "no growth of TiSi, with solid C favoured", "100 to 125 °C": "no growth of TiSi, with solid SiC favoured", "150 °C": "no growth of TiSi", "175 to 350 °C": "no growth of TiSi, with solid SiC favoured", "375 to 650 °C": "no growth of TiSi"}, "rev-vdW-DF2, if a metal atom can join or leave the film with one halogen, as at a kink": {"50 to 650 °C": "no growth of TiSi, with solid SiC favoured"}}, "one_simulated_cycle": {"about": "Cycle 100 of rev-vdW-DF2's simulation at 400 °C, on each nm². Only the largest amounts are given.", "doses": [{"dose": "Ti(C6H6)2", "gases_given_off_less_taken_up": {"H2(g)": 0.0065}, "left_after_its_purge": {"Si*": 14, "CCC*": 5.2, "Ti(cyclo[CCHCHCHCHCH])*": 0.059}, "change_in_solids": {}}, {"dose": "SiH2Cl2", "gases_given_off_less_taken_up": {"SiH2Cl2(g)": -270, "SiCl2(g)": 270, "H2(g)": 270, "HCl(g)": 0.015}, "left_after_its_purge": {"Si*": 14, "CCC*": 5.2, "Ti(cyclo[CCHCHCHCHCH])*": 0.057}, "change_in_solids": {}}]}, "simulated_window_up_to_400_°C": {"rev-vdW-DF2": "none", "r²SCAN+rVV10": "none", "optB88-vdW": "none", "RPBE": "none", "agreement": "No functional has one.", "rev-vdW-DF2, if every adsorbate crowds every other": "none", "rev-vdW-DF2, if a metal atom can join or leave the film with one halogen, as at a kink": "none", "self-limited growth, without the window's other conditions": {"rev-vdW-DF2": "none", "r²SCAN+rVV10": "none", "optB88-vdW": "350 to 400 °C", "RPBE": "none"}}}